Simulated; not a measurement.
{"formula": "K2NdP5O15", "space_group": "Cc", "property": "electric field gradients and quadrupole couplings", "method": {"name": "r²SCAN", "program": "our DFT code", "known_error": "In our tests on 74 crystals, 83 quadrupole couplings of various elements lay typically 10% from the measured ones, and within 25% four times in five, though small ones can be far off."}, "notes": ["The gradients are for atoms at rest. Vzz is the tensor's principal value of largest size. A coupling is the size of eQVzz/h, for the isotope's tabulated quadrupole moment Q (Stone, IAEA, INDC(NDS)-0833, 2021). A site's number counts its element's sites in the structure's order.", "Any hyperfine field from the 4f moments of Nd is left out.", "The remaining notes are on the crystal's structure and ground state.", "Nd is calculated as trivalent, with its 4f electrons held in the core, so their moment and levels are left out. Its PAW file is pslibrary's, regenerated with an added f projector that was set by agreement with VASP.", "The gap in r²SCAN is usually too narrow, but the 4f levels that are left out, above all Pr's and Tb's, can really lie inside a wide gap, and make the real one narrower still."], "caution": "Some of these results are doubtful; see the notes after them.", "structure": {"cell": {"a": 8.426, "b": 11.569, "c": 13.31, "beta": 90.7}, "sites": [["K", "4a", 0, 0.1167, 0], ["K", "4a", 0.1748, 0.1946, 0.3039], ["Nd", "4a", 0.1808, 0.4062, 0.8073], ["P", "4a", 0.0149, 0.1056, 0.7319], ["P", "4a", 0.1051, 0.391, 0.5283], ["P", "4a", 0.3604, 0.1269, 0.7154], ["P", "4a", 0.3673, 0.0764, 0.4989], ["P", "4a", 0.3738, 0.3035, 0.0487], ["O", "4a", 0.0168, 0.2276, 0.7676], ["O", "4a", 0.0333, 0.2645, 0.5205], ["O", "4a", 0.1801, 0.4154, 0.4295], ["O", "4a", 0.1942, 0.0584, 0.7239], ["O", "4a", 0.2052, 0.401, 0.6212], ["O", "4a", 0.2042, 0.0495, 0.465], ["O", "4a", 0.2585, 0.2329, 0.1048], ["O", "4a", 0.3239, 0.3648, 0.9557], ["O", "4a", 0.3567, 0.2398, 0.769], ["O", "4a", 0.3679, 0.1571, 0.5982], ["O", "4a", 0.4283, 0.484, 0.2902], ["O", "4a", 0.4467, 0.0372, 0.0424], ["O", "4a", 0.4516, 0.4031, 0.1192], ["O", "4a", 0.474, 0.1368, 0.4271], ["O", "4a", 0.4855, 0.0427, 0.745]], "relaxed_in": "r²SCAN", "starting_structure": "a calculated one from the Materials Project"}, "values": {"sites": {"K1": {"Vzz_1e21_V_per_m2": 2.08, "asymmetry": 0.41, "Vzz_axis": "at 85° to its shortest bond (to O)", "isotope": "39K", "quadrupole_coupling_size_MHz": 3.03, "highest_NQR_line_MHz": 1.56}, "K2": {"Vzz_1e21_V_per_m2": 1.71, "asymmetry": 0.87, "Vzz_axis": "at 82° to its shortest bond (to O)", "isotope": "39K", "quadrupole_coupling_size_MHz": 2.49, "highest_NQR_line_MHz": 1.39}, "Nd": {"Vzz_1e21_V_per_m2": null}, "P1": {"Vzz_1e21_V_per_m2": -7.25, "asymmetry": 0.46}, "P2": {"Vzz_1e21_V_per_m2": -7.29, "asymmetry": 0.64}, "P3": {"Vzz_1e21_V_per_m2": -7.13, "asymmetry": 0.68}, "P4": {"Vzz_1e21_V_per_m2": -7.97, "asymmetry": 0.62}, "P5": {"Vzz_1e21_V_per_m2": -8.17, "asymmetry": 0.56}, "O1": {"Vzz_1e21_V_per_m2": 8.21, "asymmetry": 0.07, "isotope": "17O", "quadrupole_coupling_size_MHz": 5.08, "highest_NQR_line_MHz": 1.52}, "O2": {"Vzz_1e21_V_per_m2": 13.9, "asymmetry": 0.31, "isotope": "17O", "quadrupole_coupling_size_MHz": 8.61, "highest_NQR_line_MHz": 2.54}, "O3": {"Vzz_1e21_V_per_m2": 8.42, "asymmetry": 0.43, "isotope": "17O", "quadrupole_coupling_size_MHz": 5.21, "highest_NQR_line_MHz": 1.51}, "O4": {"Vzz_1e21_V_per_m2": 13.0, "asymmetry": 0.41, "isotope": "17O", "quadrupole_coupling_size_MHz": 8.07, "highest_NQR_line_MHz": 2.35}, "O5": {"Vzz_1e21_V_per_m2": 8.55, "asymmetry": 0.09, "isotope": "17O", "quadrupole_coupling_size_MHz": 5.29, "highest_NQR_line_MHz": 1.58}, "O6": {"Vzz_1e21_V_per_m2": 7.44, "asymmetry": 0.06, "isotope": "17O", "quadrupole_coupling_size_MHz": 4.61, "highest_NQR_line_MHz": 1.38}, "O7": {"Vzz_1e21_V_per_m2": 7.95, "asymmetry": 0.16, "isotope": "17O", "quadrupole_coupling_size_MHz": 4.92, "highest_NQR_line_MHz": 1.47}, "O8": {"Vzz_1e21_V_per_m2": 8.75, "asymmetry": 0.18, "isotope": "17O", "quadrupole_coupling_size_MHz": 5.42, "highest_NQR_line_MHz": 1.61}, "O9": {"Vzz_1e21_V_per_m2": 8.54, "asymmetry": 0.23, "isotope": "17O", "quadrupole_coupling_size_MHz": 5.29, "highest_NQR_line_MHz": 1.57}, "O10": {"Vzz_1e21_V_per_m2": 13.3, "asymmetry": 0.45, "isotope": "17O", "quadrupole_coupling_size_MHz": 8.23, "highest_NQR_line_MHz": 2.38}, "O11": {"Vzz_1e21_V_per_m2": 8.32, "asymmetry": 0.13, "isotope": "17O", "quadrupole_coupling_size_MHz": 5.15, "highest_NQR_line_MHz": 1.54}, "O12": {"Vzz_1e21_V_per_m2": 13.6, "asymmetry": 0.32, "isotope": "17O", "quadrupole_coupling_size_MHz": 8.44, "highest_NQR_line_MHz": 2.48}, "O13": {"Vzz_1e21_V_per_m2": 13.1, "asymmetry": 0.5, "isotope": "17O", "quadrupole_coupling_size_MHz": 8.08, "highest_NQR_line_MHz": 2.32}, "O14": {"Vzz_1e21_V_per_m2": 8.05, "asymmetry": 0.36, "isotope": "17O", "quadrupole_coupling_size_MHz": 4.99, "highest_NQR_line_MHz": 1.46}, "O15": {"Vzz_1e21_V_per_m2": 8.9, "asymmetry": 0.21, "isotope": "17O", "quadrupole_coupling_size_MHz": 5.51, "highest_NQR_line_MHz": 1.64}}}, "ground_state": {"method": "r²SCAN", "program": "our DFT code", "energy_above_hull_meV_per_atom": 5, "magnetic_order_without_4f_moments": "none"}, "notes_on_the_results": {"notes": ["In 10²¹ V/m², Vzz comes out as +8.33 (asymmetry 0.60) at Nd. That isn't given as a value, since the 4f electrons are frozen as a round shell, which leaves out their own gradient.", "Where the asymmetry is near 1, Vzz's sign and axis say little."]}, "run_times": {"this_property": ["Our DFT code, r²SCAN single point with electric field gradients (46 atoms, 72 k-points): 38 s on 16 vCPUs (AMD EPYC)."]}}